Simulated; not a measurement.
{"material": "amorphous Al₀.₅La₀.₅O₀.₉₁N₀.₃₉ on GaN", "family": "amorphous insulators on GaN and silicon carbide", "design": {"channel": "GaN", "host": "Al", "guest": "La", "share": 0.5, "nitrogen": 0.3}, "what": "one periodic stack of amorphous Al₀.₅La₀.₅O₀.₉₁N₀.₃₉ and GaN(0001), with two interfaces", "formula": "Al25Ga120La25H18N142O51", "method": "Quenched from the melt with the learned potential PET-MAD, and partly relaxed in r²SCAN with the channel's inner planes held. The barriers use this stack's line-up, HSE06 edges for the channel, and dielectric-dependent PBE0 edges for the vibrating glass. The channel is two mirrored halves, whose backs are capped with hydrogen and face each other across a gap.", "check_against_measurements": {"summary": "Barriers for holes were compared with 18 photoemission values from three groups, mostly of simple oxides on GaN. A change of insulator within one group's values was 0.63 eV off, against 1.03 eV for predicting no change, but among the metal oxides alone it was hardly better than predicting no change. Barriers for electrons failed the same check (1.6 eV off, no better than no change), and oxynitrides, the interface's own dipole and the other properties are unchecked.", "properties": {"barrier for holes": {"bar": "missed, with an error in a change of 0.63 eV, where 0.5 was allowed and predicting no change gives 1.03", "least_change_taken_as_resolved": "0.65 eV"}}, "failed": {"barrier for electrons": "an error in a change of 1.63 eV, against a bar of 0.50 and 1.60 for predicting no change"}}, "known_limit": "Against 12 measured cases on GaN and SiC, ten of this method's conduction edges were within about 0.8 eV, as often high as low. MgO's was about 3 eV too low, and that of an oxide of Al and Ti 1.5 eV too high. So a change in the barrier for electrons between insulators was no better than predicting none.", "caveats": ["By our own rule, a cell is partly crystallised if its cations' strongest Bragg peak is over half a perfect crystal's. Glassy ones have 0.15 to 0.4 of it, and some lie between.", "The hybrid's gaps of these glasses can miss those of real films by about 2 eV either way. Silica's is 9.9 eV against a measured 8.9 (Afanas'ev and Stesmans, 2000), and MgO's barriers on GaN are 2.3 eV for holes and 0.1 for electrons, against a measured 1.2 and 2.8 (Supardan and colleagues, 2019)."], "against_photoemission": "This very pair wasn't compared. In the check's Al₂O₃ on GaN, the insulator's conduction edge over the channel's valence edge is 0.13 eV above the median of 3 series of measurements (whose values span 0.8 eV), and the barrier for holes is within 0.1 eV of the median of 2 series of measurements (whose values span 0.8 eV). In the check's Al₀.₆₄Ti₀.₃₆O₁.₆₈ on GaN, the insulator's conduction edge over the channel's valence edge is 1.55 eV above one group's measured value, and the barrier for holes is 0.66 eV above one group's measured value. In the check's La₂O₃ on GaN, the barrier for holes is 0.97 eV below one group's measured value. Nitrogen moves the valence edge, and this design may miss by another amount.", "quench_ps": 13.8, "partly_crystallised": false, "strongest_bragg_peak_of_the_cations": 0.223, "barriers_ev": {"electrons": 1.29, "holes": -0.208}, "r2scan_gap_at_one_k_point_ev": 1.519, "largest_force_left_ev_angstrom": 0.076, "structure_from_learned_potential": {"lattice_angstrom": [[9.567, 5.524, 0.0], [-9.567, 5.524, 0.0], [0.0, 0.0, 48.378]], "sites_fractional": [["Ga", 0.9981, 0.4989, 0.582], ["Ga", 0.1649, 0.8503, 0.5754], ["Ga", 0.0142, 0.9956, 0.5764], ["Ga", 0.1543, 0.3264, 0.5806], ["Ga", 0.3343, 0.6741, 0.5814], ["Ga", 0.3139, 0.1467, 0.5795], ["Ga", 0.4915, 0.4927, 0.5831], ["Ga", 0.6718, 0.8274, 0.5811], ["Ga", 0.5062, 0.001, 0.5704], ["Ga", 0.6705, 0.3341, 0.5853], ["Ga", 0.8299, 0.662, 0.5781], ["Ga", 0.8249, 0.1522, 0.5835], ["N", 0.1647, 0.6739, 0.5677], ["N", 0.3409, 0.0011, 0.5632], ["N", 0.1664, 0.1723, 0.5644], ["N", 0.3264, 0.499, 0.5689], ["N", 0.5071, 0.8333, 0.5661], ["N", 0.4918, 0.3221, 0.5708], ["N", 0.658, 0.6554, 0.567], ["N", 0.8396, 0.9941, 0.5677], ["N", 0.6705, 0.1715, 0.5669], ["N", 0.8301, 0.4946, 0.5669], ["N", 0.9906, 0.8242, 0.5628], ["N", 0.9898, 0.3276, 0.5679], ["Ga", 0.1657, 0.6663, 0.5268], ["Ga", 0.3333, 0.0007, 0.5236], ["Ga", 0.1668, 0.1685, 0.525], ["Ga", 0.3326, 0.4993, 0.5275], ["Ga", 0.5007, 0.8305, 0.5253], ["Ga", 0.5, 0.3322, 0.5282], ["Ga", 0.6652, 0.6647, 0.5267], ["Ga", 0.8338, 0.9997, 0.5269], ["Ga", 0.6709, 0.1715, 0.5261], ["Ga", 0.8333, 0.4988, 0.5269], ["Ga", 0.9977, 0.8317, 0.5238], ["Ga", 0.9985, 0.3326, 0.5273], ["N", 0.0, 0.5, 0.5131], ["N", 0.1667, 0.8333, 0.5131], ["N", 0.0, 0.0, 0.5131], ["N", 0.1667, 0.3333, 0.5131], ["N", 0.3333, 0.6667, 0.5131], ["N", 0.3333, 0.1667, 0.5131], ["N", 0.5, 0.5, 0.5131], ["N", 0.6667, 0.8333, 0.5131], ["N", 0.5, 0.0, 0.5131], ["N", 0.6667, 0.3333, 0.5131], ["N", 0.8333, 0.6667, 0.5131], ["N", 0.8333, 0.1667, 0.5131], ["Ga", 0.0, 0.5, 0.4726], ["Ga", 0.1667, 0.8333, 0.4726], ["Ga", 0.0, 0.0, 0.4726], ["Ga", 0.1667, 0.3333, 0.4726], ["Ga", 0.3333, 0.6667, 0.4726], ["Ga", 0.3333, 0.1667, 0.4726], ["Ga", 0.5, 0.5, 0.4726], ["Ga", 0.6667, 0.8333, 0.4726], ["Ga", 0.5, 0.0, 0.4726], ["Ga", 0.6667, 0.3333, 0.4726], ["Ga", 0.8333, 0.6667, 0.4726], ["Ga", 0.8333, 0.1667, 0.4726], ["N", 0.1667, 0.6667, 0.4594], ["N", 0.3333, 1.0, 0.4594], ["N", 0.1667, 0.1667, 0.4594], ["N", 0.3333, 0.5, 0.4594], ["N", 0.5, 0.8333, 0.4594], ["N", 0.5, 0.3333, 0.4594], ["N", 0.6667, 0.6667, 0.4594], ["N", 0.8333, 1.0, 0.4594], ["N", 0.6667, 0.1667, 0.4594], ["N", 0.8333, 0.5, 0.4594], ["N", 0.0, 0.8333, 0.4594], ["N", 1.0, 0.3333, 0.4594], ["Ga", 0.1667, 0.6667, 0.4189], ["Ga", 0.3333, 1.0, 0.4189], ["Ga", 0.1667, 0.1667, 0.4189], ["Ga", 0.3333, 0.5, 0.4189], ["Ga", 0.5, 0.8333, 0.4189], ["Ga", 0.5, 0.3333, 0.4189], ["Ga", 0.6667, 0.6667, 0.4189], ["Ga", 0.8333, 1.0, 0.4189], ["Ga", 0.6667, 0.1667, 0.4189], ["Ga", 0.8333, 0.5, 0.4189], ["Ga", 0.0, 0.8333, 0.4189], ["Ga", 1.0, 0.3333, 0.4189], ["N", 0.0, 0.5, 0.4057], ["N", 0.1667, 0.8333, 0.4057], ["N", 0.0, 0.0, 0.4057], ["N", 0.1667, 0.3333, 0.4057], ["N", 0.3333, 0.6667, 0.4057], ["N", 0.3333, 0.1667, 0.4057], ["N", 0.5, 0.5, 0.4057], ["N", 0.6667, 0.8333, 0.4057], ["N", 0.5, 0.0, 0.4057], ["N", 0.6667, 0.3333, 0.4057], ["N", 0.8333, 0.6667, 0.4057], ["N", 0.8333, 0.1667, 0.4057], ["Ga", 0.0, 0.5, 0.3652], ["Ga", 0.1667, 0.8333, 0.3652], ["Ga", 0.0, 0.0, 0.3652], ["Ga", 0.1667, 0.3333, 0.3652], ["Ga", 0.3333, 0.6667, 0.3652], ["Ga", 0.3333, 0.1667, 0.3652], ["Ga", 0.5, 0.5, 0.3652], ["Ga", 0.6667, 0.8333, 0.3652], ["Ga", 0.5, 0.0, 0.3652], ["Ga", 0.6667, 0.3333, 0.3652], ["Ga", 0.8333, 0.6667, 0.3652], ["Ga", 0.8333, 0.1667, 0.3652], ["N", 0.1667, 0.6667, 0.352], ["N", 0.3333, 1.0, 0.352], ["N", 0.1667, 0.1667, 0.352], ["N", 0.3333, 0.5, 0.352], ["N", 0.5, 0.8333, 0.352], ["N", 0.5, 0.3333, 0.352], ["N", 0.6667, 0.6667, 0.352], ["N", 0.8333, 1.0, 0.352], ["N", 0.6667, 0.1667, 0.352], ["N", 0.8333, 0.5, 0.352], ["N", 0.0, 0.8333, 0.352], ["N", 1.0, 0.3333, 0.352], ["H", 0.3333, 1.0, 0.3309], ["H", 0.1667, 0.1667, 0.3309], ["H", 0.3333, 0.5, 0.3309], ["H", 0.5, 0.8333, 0.3309], ["H", 0.6667, 0.6667, 0.3309], ["H", 0.6667, 0.1667, 0.3309], ["H", 0.8333, 0.5, 0.3309], ["H", 0.0, 0.8333, 0.3309], ["H", 1.0, 0.3333, 0.3309], ["Ga", 0.0027, 0.5011, 0.0019], ["Ga", 0.1649, 0.8274, 0.0003], ["Ga", 0.0014, 0.9981, 0.9988], ["Ga", 0.1754, 0.336, 0.997], ["Ga", 0.3395, 0.6692, 0.0001], ["Ga", 0.3344, 0.1674, 0.0075], ["Ga", 0.5059, 0.4999, 0.9977], ["Ga", 0.6685, 0.8342, 0.9976], ["Ga", 0.5023, 0.0079, 0.0003], ["Ga", 0.6746, 0.3349, 0.003], ["Ga", 0.8366, 0.6697, 0.0042], ["Ga", 0.8337, 0.1644, 0.9985], ["N", 0.1715, 0.6664, 0.0137], ["N", 0.3313, 0.9978, 0.0137], ["N", 0.1668, 0.1669, 0.0133], ["N", 0.3396, 0.5014, 0.0123], ["N", 0.5044, 0.84, 0.0122], ["N", 0.5035, 0.3337, 0.0134], ["N", 0.6656, 0.6677, 0.013], ["N", 0.8355, 0.9988, 0.0121], ["N", 0.6704, 0.1664, 0.0141], ["N", 0.8379, 0.5024, 0.0159], ["N", 0.0063, 0.8373, 0.0141], ["N", 0.0043, 0.3318, 0.0118], ["Ga", 0.1675, 0.6665, 0.054], ["Ga", 0.3331, 0.9978, 0.0547], ["Ga", 0.1642, 0.1668, 0.0542], ["Ga", 0.3339, 0.4997, 0.0529], ["Ga", 0.5012, 0.834, 0.0531], ["Ga", 0.5021, 0.3359, 0.0546], ["Ga", 0.6655, 0.6672, 0.0535], ["Ga", 0.8331, 0.9995, 0.0529], ["Ga", 0.6678, 0.1661, 0.0541], ["Ga", 0.8346, 0.5005, 0.0552], ["Ga", 0.0016, 0.835, 0.0542], ["Ga", 0.0005, 0.3324, 0.0529], ["N", 0.0, 0.5, 0.0669], ["N", 0.1667, 0.8333, 0.0669], ["N", 0.0, 0.0, 0.0669], ["N", 0.1667, 0.3333, 0.0669], ["N", 0.3333, 0.6667, 0.0669], ["N", 0.3333, 0.1667, 0.0669], ["N", 0.5, 0.5, 0.0669], ["N", 0.6667, 0.8333, 0.0669], ["N", 0.5, 0.0, 0.0669], ["N", 0.6667, 0.3333, 0.0669], ["N", 0.8333, 0.6667, 0.0669], ["N", 0.8333, 0.1667, 0.0669], ["Ga", 0.0, 0.5, 0.1074], ["Ga", 0.1667, 0.8333, 0.1074], ["Ga", 0.0, 0.0, 0.1074], ["Ga", 0.1667, 0.3333, 0.1074], ["Ga", 0.3333, 0.6667, 0.1074], ["Ga", 0.3333, 0.1667, 0.1074], ["Ga", 0.5, 0.5, 0.1074], ["Ga", 0.6667, 0.8333, 0.1074], ["Ga", 0.5, 0.0, 0.1074], ["Ga", 0.6667, 0.3333, 0.1074], ["Ga", 0.8333, 0.6667, 0.1074], ["Ga", 0.8333, 0.1667, 0.1074], ["N", 0.1667, 0.6667, 0.1206], ["N", 0.3333, 1.0, 0.1206], ["N", 0.1667, 0.1667, 0.1206], ["N", 0.3333, 0.5, 0.1206], ["N", 0.5, 0.8333, 0.1206], ["N", 0.5, 0.3333, 0.1206], ["N", 0.6667, 0.6667, 0.1206], ["N", 0.8333, 1.0, 0.1206], ["N", 0.6667, 0.1667, 0.1206], ["N", 0.8333, 0.5, 0.1206], ["N", 0.0, 0.8333, 0.1206], ["N", 1.0, 0.3333, 0.1206], ["Ga", 0.1667, 0.6667, 0.1611], ["Ga", 0.3333, 1.0, 0.1611], ["Ga", 0.1667, 0.1667, 0.1611], ["Ga", 0.3333, 0.5, 0.1611], ["Ga", 0.5, 0.8333, 0.1611], ["Ga", 0.5, 0.3333, 0.1611], ["Ga", 0.6667, 0.6667, 0.1611], ["Ga", 0.8333, 1.0, 0.1611], ["Ga", 0.6667, 0.1667, 0.1611], ["Ga", 0.8333, 0.5, 0.1611], ["Ga", 0.0, 0.8333, 0.1611], ["Ga", 1.0, 0.3333, 0.1611], ["N", 0.0, 0.5, 0.1743], ["N", 0.1667, 0.8333, 0.1743], ["N", 0.0, 0.0, 0.1743], ["N", 0.1667, 0.3333, 0.1743], ["N", 0.3333, 0.6667, 0.1743], ["N", 0.3333, 0.1667, 0.1743], ["N", 0.5, 0.5, 0.1743], ["N", 0.6667, 0.8333, 0.1743], ["N", 0.5, 0.0, 0.1743], ["N", 0.6667, 0.3333, 0.1743], ["N", 0.8333, 0.6667, 0.1743], ["N", 0.8333, 0.1667, 0.1743], ["Ga", 0.0, 0.5, 0.2147], ["Ga", 0.1667, 0.8333, 0.2147], ["Ga", 0.0, 0.0, 0.2147], ["Ga", 0.1667, 0.3333, 0.2147], ["Ga", 0.3333, 0.6667, 0.2147], ["Ga", 0.3333, 0.1667, 0.2147], ["Ga", 0.5, 0.5, 0.2147], ["Ga", 0.6667, 0.8333, 0.2147], ["Ga", 0.5, 0.0, 0.2147], ["Ga", 0.6667, 0.3333, 0.2147], ["Ga", 0.8333, 0.6667, 0.2147], ["Ga", 0.8333, 0.1667, 0.2147], ["N", 0.1667, 0.6667, 0.228], ["N", 0.3333, 1.0, 0.228], ["N", 0.1667, 0.1667, 0.228], ["N", 0.3333, 0.5, 0.228], ["N", 0.5, 0.8333, 0.228], ["N", 0.5, 0.3333, 0.228], ["N", 0.6667, 0.6667, 0.228], ["N", 0.8333, 1.0, 0.228], ["N", 0.6667, 0.1667, 0.228], ["N", 0.8333, 0.5, 0.228], ["N", 0.0, 0.8333, 0.228], ["N", 1.0, 0.3333, 0.228], ["H", 0.3333, 1.0, 0.2491], ["H", 0.1667, 0.1667, 0.2491], ["H", 0.3333, 0.5, 0.2491], ["H", 0.5, 0.8333, 0.2491], ["H", 0.6667, 0.6667, 0.2491], ["H", 0.6667, 0.1667, 0.2491], ["H", 0.8333, 0.5, 0.2491], ["H", 0.0, 0.8333, 0.2491], ["H", 1.0, 0.3333, 0.2491], ["N", 0.7668, 0.0974, 0.6204], ["La", 0.8945, 0.2861, 0.6455], ["N", 0.3186, 0.9839, 0.8589], ["O", 0.8566, 0.6728, 0.9669], ["O", 0.4146, 0.3264, 0.8373], ["O", 0.4376, 0.0478, 0.6599], ["N", 0.7992, 0.524, 0.9167], ["O", 0.8755, 0.8712, 0.6721], ["La", 0.742, 0.4208, 0.7032], ["O", 0.8316, 0.2706, 0.6956], ["N", 0.5314, 0.2382, 0.7282], ["O", 0.3535, 0.6795, 0.9619], ["O", 0.1672, 0.5755, 0.919], ["Al", 0.1534, 0.1505, 0.945], ["La", 0.2678, 0.164, 0.8761], ["La", 0.7034, 0.0731, 0.7798], ["O", 0.4425, 0.3155, 0.7797], ["La", 0.5429, 0.9082, 0.6396], ["Al", 0.4376, 0.9738, 0.8847], ["O", 0.6577, 0.7983, 0.6185], ["O", 0.9021, 0.2321, 0.8938], ["La", 0.8216, 0.7878, 0.9308], ["O", 0.9667, 0.8259, 0.8896], ["O", 0.1215, 0.2926, 0.619], ["Al", 0.9658, 0.7829, 0.683], ["Al", 0.0157, 0.17, 0.8258], ["Al", 0.143, 0.8595, 0.734], ["O", 0.1007, 0.1634, 0.9112], ["O", 0.8554, 0.6791, 0.6159], ["N", 0.0222, 0.8145, 0.8311], ["O", 0.695, 0.2956, 0.7858], ["Al", 0.7615, 0.8474, 0.8088], ["Al", 0.9556, 0.1071, 0.8893], ["La", 0.4234, 0.393, 0.725], ["O", 0.0997, 0.6396, 0.8511], ["Al", 0.4738, 0.0533, 0.7348], ["O", 0.5633, 0.9196, 0.8795], ["N", 0.8804, 0.6054, 0.6686], ["La", 0.4103, 0.7445, 0.713], ["O", 0.2436, 0.4434, 0.691], ["Al", 0.3527, 0.3579, 0.8051], ["N", 0.4647, 0.0207, 0.7732], ["La", 0.7816, 0.9985, 0.7011], ["O", 0.489, 0.0509, 0.9632], ["Al", 0.9901, 0.7686, 0.7922], ["O", 0.4392, 0.3825, 0.8982], ["O", 0.9856, 0.3122, 0.8303], ["La", 0.7771, 0.2605, 0.8594], ["Al", 0.1966, 0.8271, 0.84], ["O", 0.1671, 0.234, 0.8031], ["La", 0.3956, 0.5334, 0.9302], ["O", 0.3709, 0.5255, 0.7996], ["Al", 0.1703, 0.2529, 0.6908], ["La", 0.0184, 0.3313, 0.7261], ["O", 0.585, 0.8002, 0.6784], ["Al", 0.7152, 0.6522, 0.7582], ["O", 0.2978, 0.7668, 0.6724], ["O", 0.2982, 0.1218, 0.9393], ["O", 0.8155, 0.157, 0.9604], ["N", 0.7382, 0.5014, 0.7514], ["Al", 0.5864, 0.32, 0.7622], ["La", 0.0194, 0.6501, 0.8959], ["O", 0.4715, 0.4767, 0.6221], ["O", 0.2791, 0.7971, 0.8122], ["La", 0.005, 0.3385, 0.9368], ["Al", 0.3022, 0.9282, 0.6813], ["O", 0.5967, 0.6854, 0.8974], ["Al", 0.3071, 0.8502, 0.7775], ["O", 0.9967, 0.1722, 0.6779], ["O", 0.3295, 0.7059, 0.7642], ["N", 0.0051, 0.513, 0.6216], ["O", 0.5601, 0.1563, 0.8952], ["La", 0.6784, 0.6656, 0.6516], ["Al", 0.4692, 0.6748, 0.7771], ["N", 0.6957, 0.3591, 0.6248], ["O", 0.7054, 0.3617, 0.9661], ["La", 0.6326, 0.9919, 0.9325], ["O", 0.5843, 0.9783, 0.7246], ["Al", 0.3264, 0.981, 0.9448], ["N", 0.1665, 0.9902, 0.6047], ["N", 0.839, 0.7864, 0.7814], ["N", 0.3424, 0.7094, 0.6193], ["O", 0.9699, 0.4046, 0.7649], ["La", 0.6125, 0.5308, 0.8661], ["Al", 0.8501, 0.5314, 0.6326], ["La", 0.5569, 0.3088, 0.9298], ["O", 0.6424, 0.1131, 0.8274], ["O", 0.9917, 0.5133, 0.9638], ["N", 0.147, 0.8728, 0.7705], ["O", 0.136, 0.8977, 0.6686], ["Al", 0.8463, 0.4557, 0.7751], ["O", 0.6037, 0.8253, 0.794], ["Al", 0.9419, 0.6184, 0.8346], ["O", 0.6695, 0.8363, 0.9591], ["La", 0.4549, 0.1221, 0.815], ["La", 0.1397, 0.5226, 0.8056], ["N", 0.9557, 0.5871, 0.7991], ["La", 0.2856, 0.496, 0.6413], ["La", 0.473, 0.2676, 0.6465], ["O", 0.8071, 0.5014, 0.8557], ["O", 0.5182, 0.486, 0.9598], ["N", 0.0277, 0.0817, 0.8572], ["Al", 0.9417, 0.8825, 0.8559], ["O", 0.5581, 0.4425, 0.6818], ["N", 0.1749, 0.2276, 0.7284], ["La", 0.0513, 0.048, 0.6421], ["O", 0.9845, 0.8062, 0.7188], ["O", 0.1962, 0.8253, 0.962], ["Al", 0.6665, 0.8422, 0.8763], ["O", 0.8019, 0.956, 0.9008], ["La", 0.1561, 0.7452, 0.6334], ["Al", 0.2563, 0.7252, 0.9402], ["O", 0.8832, 0.0372, 0.8045], ["N", 0.5454, 0.6314, 0.7468], ["O", 0.8803, 0.0978, 0.7438], ["N", 0.7473, 0.7994, 0.8465], ["N", 0.3496, 0.8808, 0.9174], ["O", 0.2537, 0.2146, 0.6647], ["N", 0.1897, 0.322, 0.9585], ["Al", 0.8419, 0.5203, 0.9531], ["O", 0.0175, 0.9985, 0.9608], ["La", 0.053, 0.063, 0.7651], ["N", 0.3085, 0.9163, 0.7185]]}, "structure_after_r2scan": {"lattice_angstrom": [[9.567, 5.524, 0.0], [-9.567, 5.524, 0.0], [0.0, 0.0, 48.378]], "sites_fractional": [["Ga", 0.9964, 0.4984, 0.5819], ["Ga", 0.1626, 0.85, 0.5757], ["Ga", 0.0128, 0.9956, 0.5768], ["Ga", 0.1539, 0.3267, 0.5807], ["Ga", 0.3327, 0.6734, 0.5817], ["Ga", 0.312, 0.1469, 0.5799], ["Ga", 0.4907, 0.4923, 0.5832], ["Ga", 0.6701, 0.8265, 0.5812], ["Ga", 0.5048, 0.0009, 0.5707], ["Ga", 0.6689, 0.3342, 0.5851], ["Ga", 0.8283, 0.6619, 0.578], ["Ga", 0.8237, 0.1521, 0.5841], ["N", 0.1637, 0.6742, 0.5678], ["N", 0.3392, 0.0008, 0.5636], ["N", 0.165, 0.1721, 0.5645], ["N", 0.326, 0.4986, 0.5688], ["N", 0.5058, 0.8332, 0.5662], ["N", 0.4906, 0.3221, 0.5705], ["N", 0.6568, 0.6552, 0.5669], ["N", 0.8381, 0.9938, 0.568], ["N", 0.6693, 0.1707, 0.567], ["N", 0.829, 0.4949, 0.5666], ["N", 0.9891, 0.8243, 0.5627], ["N", 0.9894, 0.3276, 0.5679], ["Ga", 0.1655, 0.6665, 0.5271], ["Ga", 0.3333, 0.0008, 0.5239], ["Ga", 0.1668, 0.1687, 0.5252], ["Ga", 0.3324, 0.499, 0.5278], ["Ga", 0.5007, 0.8306, 0.5256], ["Ga", 0.4996, 0.3322, 0.5284], ["Ga", 0.665, 0.6646, 0.5268], ["Ga", 0.8339, 0.9997, 0.5272], ["Ga", 0.6709, 0.1716, 0.5263], ["Ga", 0.8331, 0.499, 0.5269], ["Ga", 0.9976, 0.8317, 0.524], ["Ga", 0.9984, 0.3325, 0.5275], ["N", 0.0, 0.5, 0.5131], ["N", 0.1667, 0.8333, 0.5131], ["N", 0.0, 0.0, 0.5131], ["N", 0.1667, 0.3333, 0.5131], ["N", 0.3333, 0.6667, 0.5131], ["N", 0.3333, 0.1667, 0.5131], ["N", 0.5, 0.5, 0.5131], ["N", 0.6667, 0.8333, 0.5131], ["N", 0.5, 0.0, 0.5131], ["N", 0.6667, 0.3333, 0.5131], ["N", 0.8333, 0.6667, 0.5131], ["N", 0.8333, 0.1667, 0.5131], ["Ga", 0.0, 0.5, 0.4726], ["Ga", 0.1667, 0.8333, 0.4726], ["Ga", 0.0, 0.0, 0.4726], ["Ga", 0.1667, 0.3333, 0.4726], ["Ga", 0.3333, 0.6667, 0.4726], ["Ga", 0.3333, 0.1667, 0.4726], ["Ga", 0.5, 0.5, 0.4726], ["Ga", 0.6667, 0.8333, 0.4726], ["Ga", 0.5, 0.0, 0.4726], ["Ga", 0.6667, 0.3333, 0.4726], ["Ga", 0.8333, 0.6667, 0.4726], ["Ga", 0.8333, 0.1667, 0.4726], ["N", 0.1667, 0.6667, 0.4594], ["N", 0.3333, 1.0, 0.4594], ["N", 0.1667, 0.1667, 0.4594], ["N", 0.3333, 0.5, 0.4594], ["N", 0.5, 0.8333, 0.4594], ["N", 0.5, 0.3333, 0.4594], ["N", 0.6667, 0.6667, 0.4594], ["N", 0.8333, 1.0, 0.4594], ["N", 0.6667, 0.1667, 0.4594], ["N", 0.8333, 0.5, 0.4594], ["N", 0.0, 0.8333, 0.4594], ["N", 1.0, 0.3333, 0.4594], ["Ga", 0.1667, 0.6667, 0.4189], ["Ga", 0.3333, 1.0, 0.4189], ["Ga", 0.1667, 0.1667, 0.4189], ["Ga", 0.3333, 0.5, 0.4189], ["Ga", 0.5, 0.8333, 0.4189], ["Ga", 0.5, 0.3333, 0.4189], ["Ga", 0.6667, 0.6667, 0.4189], ["Ga", 0.8333, 1.0, 0.4189], ["Ga", 0.6667, 0.1667, 0.4189], ["Ga", 0.8333, 0.5, 0.4189], ["Ga", 0.0, 0.8333, 0.4189], ["Ga", 1.0, 0.3333, 0.4189], ["N", 0.0, 0.5, 0.4057], ["N", 0.1667, 0.8333, 0.4057], ["N", 0.0, 0.0, 0.4057], ["N", 0.1667, 0.3333, 0.4057], ["N", 0.3333, 0.6667, 0.4057], ["N", 0.3333, 0.1667, 0.4057], ["N", 0.5, 0.5, 0.4057], ["N", 0.6667, 0.8333, 0.4057], ["N", 0.5, 0.0, 0.4057], ["N", 0.6667, 0.3333, 0.4057], ["N", 0.8333, 0.6667, 0.4057], ["N", 0.8333, 0.1667, 0.4057], ["Ga", 0.0, 0.5, 0.3652], ["Ga", 0.1667, 0.8333, 0.3652], ["Ga", 0.0, 0.0, 0.3652], ["Ga", 0.1667, 0.3333, 0.3652], ["Ga", 0.3333, 0.6667, 0.3652], ["Ga", 0.3333, 0.1667, 0.3652], ["Ga", 0.5, 0.5, 0.3652], ["Ga", 0.6667, 0.8333, 0.3652], ["Ga", 0.5, 0.0, 0.3652], ["Ga", 0.6667, 0.3333, 0.3652], ["Ga", 0.8333, 0.6667, 0.3652], ["Ga", 0.8333, 0.1667, 0.3652], ["N", 0.1667, 0.6667, 0.352], ["N", 0.3333, 1.0, 0.352], ["N", 0.1667, 0.1667, 0.352], ["N", 0.3333, 0.5, 0.352], ["N", 0.5, 0.8333, 0.352], ["N", 0.5, 0.3333, 0.352], ["N", 0.6667, 0.6667, 0.352], ["N", 0.8333, 1.0, 0.352], ["N", 0.6667, 0.1667, 0.352], ["N", 0.8333, 0.5, 0.352], ["N", 0.0, 0.8333, 0.352], ["N", 1.0, 0.3333, 0.352], ["H", 0.3333, 1.0, 0.3309], ["H", 0.1667, 0.1667, 0.3309], ["H", 0.3333, 0.5, 0.3309], ["H", 0.5, 0.8333, 0.3309], ["H", 0.6667, 0.6667, 0.3309], ["H", 0.6667, 0.1667, 0.3309], ["H", 0.8333, 0.5, 0.3309], ["H", 0.0, 0.8333, 0.3309], ["H", 1.0, 0.3333, 0.3309], ["Ga", 0.0022, 0.5028, 0.002], ["Ga", 0.1656, 0.8291, 0.0003], ["Ga", 0.0011, 0.9997, 0.9988], ["Ga", 0.176, 0.3379, 0.9972], ["Ga", 0.3391, 0.6708, 0.0002], ["Ga", 0.3341, 0.1683, 0.0066], ["Ga", 0.5059, 0.5027, 0.9976], ["Ga", 0.668, 0.8371, 0.9972], ["Ga", 0.5029, 0.0098, 0.0002], ["Ga", 0.6736, 0.336, 0.0027], ["Ga", 0.8364, 0.6713, 0.0037], ["Ga", 0.8347, 0.1672, 0.9985], ["N", 0.1713, 0.668, 0.014], ["N", 0.3317, 0.9995, 0.0138], ["N", 0.1669, 0.1677, 0.0134], ["N", 0.3404, 0.5038, 0.0126], ["N", 0.5043, 0.8416, 0.0123], ["N", 0.5028, 0.3353, 0.0133], ["N", 0.6666, 0.6707, 0.0129], ["N", 0.8355, 0.0007, 0.0122], ["N", 0.671, 0.1686, 0.0142], ["N", 0.8373, 0.5041, 0.0158], ["N", 0.0064, 0.8386, 0.014], ["N", 0.0046, 0.3341, 0.0122], ["Ga", 0.1675, 0.6666, 0.0539], ["Ga", 0.3331, 0.9984, 0.0544], ["Ga", 0.1644, 0.1668, 0.0539], ["Ga", 0.334, 0.5001, 0.0528], ["Ga", 0.5013, 0.8344, 0.0529], ["Ga", 0.5017, 0.3358, 0.0542], ["Ga", 0.6655, 0.6676, 0.0532], ["Ga", 0.833, 0.9997, 0.0527], ["Ga", 0.6678, 0.1663, 0.0539], ["Ga", 0.8345, 0.5008, 0.055], ["Ga", 0.0016, 0.835, 0.0539], ["Ga", 0.0005, 0.3327, 0.0528], ["N", 0.0, 0.5, 0.0669], ["N", 0.1667, 0.8333, 0.0669], ["N", 0.0, 0.0, 0.0669], ["N", 0.1667, 0.3333, 0.0669], ["N", 0.3333, 0.6667, 0.0669], ["N", 0.3333, 0.1667, 0.0669], ["N", 0.5, 0.5, 0.0669], ["N", 0.6667, 0.8333, 0.0669], ["N", 0.5, 0.0, 0.0669], ["N", 0.6667, 0.3333, 0.0669], ["N", 0.8333, 0.6667, 0.0669], ["N", 0.8333, 0.1667, 0.0669], ["Ga", 0.0, 0.5, 0.1074], ["Ga", 0.1667, 0.8333, 0.1074], ["Ga", 0.0, 0.0, 0.1074], ["Ga", 0.1667, 0.3333, 0.1074], ["Ga", 0.3333, 0.6667, 0.1074], ["Ga", 0.3333, 0.1667, 0.1074], ["Ga", 0.5, 0.5, 0.1074], ["Ga", 0.6667, 0.8333, 0.1074], ["Ga", 0.5, 0.0, 0.1074], ["Ga", 0.6667, 0.3333, 0.1074], ["Ga", 0.8333, 0.6667, 0.1074], ["Ga", 0.8333, 0.1667, 0.1074], ["N", 0.1667, 0.6667, 0.1206], ["N", 0.3333, 1.0, 0.1206], ["N", 0.1667, 0.1667, 0.1206], ["N", 0.3333, 0.5, 0.1206], ["N", 0.5, 0.8333, 0.1206], ["N", 0.5, 0.3333, 0.1206], ["N", 0.6667, 0.6667, 0.1206], ["N", 0.8333, 1.0, 0.1206], ["N", 0.6667, 0.1667, 0.1206], ["N", 0.8333, 0.5, 0.1206], ["N", 0.0, 0.8333, 0.1206], ["N", 1.0, 0.3333, 0.1206], ["Ga", 0.1667, 0.6667, 0.1611], ["Ga", 0.3333, 1.0, 0.1611], ["Ga", 0.1667, 0.1667, 0.1611], ["Ga", 0.3333, 0.5, 0.1611], ["Ga", 0.5, 0.8333, 0.1611], ["Ga", 0.5, 0.3333, 0.1611], ["Ga", 0.6667, 0.6667, 0.1611], ["Ga", 0.8333, 1.0, 0.1611], ["Ga", 0.6667, 0.1667, 0.1611], ["Ga", 0.8333, 0.5, 0.1611], ["Ga", 0.0, 0.8333, 0.1611], ["Ga", 1.0, 0.3333, 0.1611], ["N", 0.0, 0.5, 0.1743], ["N", 0.1667, 0.8333, 0.1743], ["N", 0.0, 0.0, 0.1743], ["N", 0.1667, 0.3333, 0.1743], ["N", 0.3333, 0.6667, 0.1743], ["N", 0.3333, 0.1667, 0.1743], ["N", 0.5, 0.5, 0.1743], ["N", 0.6667, 0.8333, 0.1743], ["N", 0.5, 0.0, 0.1743], ["N", 0.6667, 0.3333, 0.1743], ["N", 0.8333, 0.6667, 0.1743], ["N", 0.8333, 0.1667, 0.1743], ["Ga", 0.0, 0.5, 0.2147], ["Ga", 0.1667, 0.8333, 0.2147], ["Ga", 0.0, 0.0, 0.2147], ["Ga", 0.1667, 0.3333, 0.2147], ["Ga", 0.3333, 0.6667, 0.2147], ["Ga", 0.3333, 0.1667, 0.2147], ["Ga", 0.5, 0.5, 0.2147], ["Ga", 0.6667, 0.8333, 0.2147], ["Ga", 0.5, 0.0, 0.2147], ["Ga", 0.6667, 0.3333, 0.2147], ["Ga", 0.8333, 0.6667, 0.2147], ["Ga", 0.8333, 0.1667, 0.2147], ["N", 0.1667, 0.6667, 0.228], ["N", 0.3333, 1.0, 0.228], ["N", 0.1667, 0.1667, 0.228], ["N", 0.3333, 0.5, 0.228], ["N", 0.5, 0.8333, 0.228], ["N", 0.5, 0.3333, 0.228], ["N", 0.6667, 0.6667, 0.228], ["N", 0.8333, 1.0, 0.228], ["N", 0.6667, 0.1667, 0.228], ["N", 0.8333, 0.5, 0.228], ["N", 0.0, 0.8333, 0.228], ["N", 1.0, 0.3333, 0.228], ["H", 0.3333, 1.0, 0.2491], ["H", 0.1667, 0.1667, 0.2491], ["H", 0.3333, 0.5, 0.2491], ["H", 0.5, 0.8333, 0.2491], ["H", 0.6667, 0.6667, 0.2491], ["H", 0.6667, 0.1667, 0.2491], ["H", 0.8333, 0.5, 0.2491], ["H", 0.0, 0.8333, 0.2491], ["H", 1.0, 0.3333, 0.2491], ["N", 0.7701, 0.1017, 0.6212], ["La", 0.8968, 0.2894, 0.6462], ["N", 0.3142, 0.9898, 0.8598], ["O", 0.8565, 0.6743, 0.9665], ["O", 0.4117, 0.3347, 0.8375], ["O", 0.434, 0.0454, 0.6593], ["N", 0.8017, 0.5209, 0.9166], ["O", 0.8774, 0.8718, 0.6736], ["La", 0.7476, 0.4329, 0.7049], ["O", 0.8312, 0.2775, 0.6959], ["N", 0.5316, 0.2439, 0.7282], ["O", 0.3499, 0.6791, 0.9622], ["O", 0.1705, 0.5813, 0.9189], ["Al", 0.1524, 0.1533, 0.9454], ["La", 0.2645, 0.1698, 0.8756], ["La", 0.7014, 0.0788, 0.7798], ["O", 0.4384, 0.3186, 0.7801], ["La", 0.541, 0.9071, 0.6399], ["Al", 0.4356, 0.9778, 0.8848], ["O", 0.6557, 0.7983, 0.6184], ["O", 0.8944, 0.2328, 0.8953], ["La", 0.8181, 0.7917, 0.931], ["O", 0.9629, 0.8311, 0.8901], ["O", 0.1245, 0.2952, 0.619], ["Al", 0.9658, 0.7793, 0.6831], ["Al", 0.0126, 0.178, 0.8264], ["Al", 0.1408, 0.8593, 0.7344], ["O", 0.0985, 0.169, 0.9118], ["O", 0.8529, 0.6786, 0.6156], ["N", 0.0193, 0.8226, 0.8313], ["O", 0.6955, 0.3008, 0.7855], ["Al", 0.7596, 0.8554, 0.8091], ["Al", 0.953, 0.1124, 0.89], ["La", 0.4255, 0.3999, 0.7261], ["O", 0.0941, 0.6448, 0.8511], ["Al", 0.4721, 0.0585, 0.7349], ["O", 0.5586, 0.9207, 0.8795], ["N", 0.8805, 0.6048, 0.6677], ["La", 0.4105, 0.7467, 0.7139], ["O", 0.245, 0.4479, 0.6918], ["Al", 0.3498, 0.3642, 0.8052], ["N", 0.4624, 0.0291, 0.7734], ["La", 0.7806, 0.0037, 0.7021], ["O", 0.4915, 0.0547, 0.9634], ["Al", 0.9875, 0.7761, 0.7924], ["O", 0.4368, 0.388, 0.8979], ["O", 0.9842, 0.3209, 0.8311], ["La", 0.778, 0.2724, 0.8597], ["Al", 0.1916, 0.8338, 0.8406], ["O", 0.1647, 0.2422, 0.804], ["La", 0.3976, 0.5397, 0.9297], ["O", 0.3684, 0.5318, 0.8], ["Al", 0.1722, 0.2571, 0.6918], ["La", 0.0202, 0.3396, 0.726], ["O", 0.5841, 0.802, 0.6786], ["Al", 0.7102, 0.6595, 0.7589], ["O", 0.2964, 0.7666, 0.6729], ["O", 0.2986, 0.1263, 0.9412], ["O", 0.82, 0.1649, 0.9606], ["N", 0.7284, 0.506, 0.7525], ["Al", 0.5828, 0.3218, 0.7627], ["La", 0.0196, 0.6557, 0.8963], ["O", 0.4715, 0.4762, 0.6219], ["O", 0.2767, 0.808, 0.8128], ["La", 0.0104, 0.346, 0.9368], ["Al", 0.301, 0.9279, 0.6815], ["O", 0.5949, 0.6902, 0.8977], ["Al", 0.305, 0.8579, 0.778], ["O", 0.9993, 0.1774, 0.679], ["O", 0.3266, 0.7129, 0.7651], ["N", 0.0013, 0.5119, 0.6211], ["O", 0.5609, 0.1586, 0.8958], ["La", 0.6801, 0.6689, 0.6523], ["Al", 0.4664, 0.6823, 0.7778], ["N", 0.6919, 0.3601, 0.6242], ["O", 0.7028, 0.3652, 0.966], ["La", 0.6396, 0.0062, 0.9313], ["O", 0.583, 0.9824, 0.7253], ["Al", 0.3289, 0.9858, 0.9453], ["N", 0.1622, 0.9901, 0.6048], ["N", 0.8364, 0.7943, 0.7817], ["N", 0.3412, 0.7076, 0.6195], ["O", 0.971, 0.421, 0.7637], ["La", 0.6052, 0.5378, 0.864], ["Al", 0.8468, 0.5303, 0.632], ["La", 0.558, 0.3162, 0.9289], ["O", 0.6409, 0.1233, 0.8283], ["O", 0.9918, 0.5163, 0.9641], ["N", 0.1454, 0.8806, 0.7708], ["O", 0.1349, 0.8971, 0.6689], ["Al", 0.8429, 0.4641, 0.7752], ["O", 0.6008, 0.8321, 0.7947], ["Al", 0.9364, 0.6264, 0.8347], ["O", 0.6675, 0.8433, 0.9589], ["La", 0.4511, 0.1248, 0.8156], ["La", 0.1355, 0.5321, 0.8058], ["N", 0.9519, 0.5945, 0.7994], ["La", 0.2885, 0.4951, 0.6423], ["La", 0.4779, 0.2722, 0.6488], ["O", 0.7977, 0.508, 0.855], ["O", 0.5207, 0.4944, 0.9598], ["N", 0.0235, 0.0877, 0.8576], ["Al", 0.9379, 0.8878, 0.8564], ["O", 0.5623, 0.4532, 0.6823], ["N", 0.1773, 0.2321, 0.7292], ["La", 0.0523, 0.0494, 0.6434], ["O", 0.9808, 0.7814, 0.7189], ["O", 0.199, 0.8292, 0.9623], ["Al", 0.6635, 0.8463, 0.8764], ["O", 0.7994, 0.9596, 0.9009], ["La", 0.1529, 0.7413, 0.634], ["Al", 0.2585, 0.7303, 0.9401], ["O", 0.8806, 0.0454, 0.8051], ["N", 0.542, 0.6408, 0.747], ["O", 0.8818, 0.1065, 0.7441], ["N", 0.744, 0.804, 0.8468], ["N", 0.3498, 0.886, 0.9176], ["O", 0.2554, 0.2204, 0.6655], ["N", 0.1904, 0.3247, 0.959], ["Al", 0.842, 0.5213, 0.953], ["O", 0.0149, 0.0007, 0.9608], ["La", 0.055, 0.072, 0.7659], ["N", 0.307, 0.9209, 0.7187]]}, "definitions": "The barrier for holes is the channel's valence edge less the insulator's, and that for electrons is the insulator's conduction edge less the channel's. By our own rule, the glass's valence edge passes over one filled level for every 20 anions, which in oxides usually puts it 0.2 to 0.7 eV under the highest, and with nitrogen can put it further. Its conduction edge passes over up to as many empty levels that are spread over fewer than ten atoms.", "run_times": ["r²SCAN and HSE06 on the channel's crystal (4 atoms): 11 s on 16 vCPUs (Intel Xeon).", "melt, quench and vibrations of the glass with PET-MAD, 6 runs (106 atoms): 1,598 to 2,016 s each on 4 vCPUs (AMD EPYC).", "r²SCAN relaxation of the glass in the DFT code, 6 runs (106 atoms): 234 to 486 s each on 16 vCPUs (AMD EPYC).", "levels of the glass in the DFT code, once with HSE06 and twice with dielectric-dependent PBE0, 6 runs (106 atoms): 245 to 659 s each on 16 vCPUs (AMD EPYC, Intel Xeon).", "melt and quench of the insulator on the channel with PET-MAD, 10 runs (291 atoms): 1,149 to 1,602 s each on 16 vCPUs (AMD EPYC).", "r²SCAN relaxation of the stack in the DFT code, 10 runs (381 atoms): 429 to 1,952 s each on 16 vCPUs (AMD EPYC, Intel Xeon)."]}